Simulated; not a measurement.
{"material": "amorphous SiO₂/largely crystalline HfO₂ with an oxide layer of 75% P and 25% Nd", "family": "dipole layers between amorphous silica and largely crystalline hafnia", "design": {"dopant": "P", "codopant": "Nd", "share": 25}, "added_cations_1e14_per_cm2": {"Nd": 1.81, "P": 5.44}, "method": "Learned potentials made this structure. NEP89 quenched the two films, and PET-MAD relaxed them, and then, with every mass set to 25 u, melted the middle of the stack at 5000 K, held it at 3200 K for 4.5 ps, cooled it to 1400 K in 9 ps and then to 100 K, and relaxed it. r²SCAN in our DFT code at 500 eV (PAW, Γ point, dipole correction) then relaxed it for up to 12 steps, towards 0.12 eV/Å. Atoms tagged 0 stayed where the potentials put them, and those tagged 2 moved as one body. The undoped stacks' and crystalline oxides' values were calculated beforehand in our DFT code, with the same PAW files. A threshold shift is the vacuum step of a blank, which is the same stack with a layer of HfO₂, less this stack's. The learned potential is poor for open 4f shells, so it melted La in place of Nd, and only the DFT relaxation tells the two apart. There Nd is trivalent, with its 4f electrons held in the core, so their levels are left out of the gap. In trials with P alone, no chain of bonds joined the silica to the hafnia in 3 of 16 cells. The shift of such a cell is that of two separate faces with the oxide between them, and not of a bonded gate stack.", "check_against_measurements": "This method missed its check: for six elements, differences between mean shifts were 0.32 V off, where 0.25 was allowed and predicting no change gives 0.44. That supports a large change's direction, and not its size. The other quantities are unchecked. No measured shift was compared for Nd. No measured shift was compared for P.", "limits": "There is no silicon channel, gate metal or fixed charge, and the layer was put at the interface by hand. The potentials have no explicit long-range electrostatics. PET-MAD's energies favour large dipoles more than r²SCAN's do, so it probably exaggerates differences between layers. The slab's free faces can set its gap. The melt's height is fixed by an assumed volume for each oxide, which the added thickness mostly repeats.", "note": "This is one small glass. Its step scatters from glass to glass by 0.6 to 1.2 V, depending on the layer, so only the mean of many is a prediction. A state's shares are as our DFT code divides it among the atoms, and another division would give other shares.", "caution": "Some of these results are doubtful; see the notes after them.", "zero_of_the_shifts": "The blank only adds HfO₂ to HfO₂, which should shift nothing, yet its vacuum step lies 0.26 ± 0.05 V from that of the stack with no layer, for an unknown cause. So the zero of these shifts is unsure by about that much, and those from the blank were mostly more negative than the measured ones.", "threshold_shift_of_all_cells_V": {"mean": -0.706, "standard_error": 0.099, "cells": 126, "mean_from_the_stack_with_no_layer": -0.432}, "r2SCAN": {"vacuum_step_hafnia_less_silica_eV": -0.795, "slab_gap_eV": 4.377, "highest_filled_state_shares": {"O": 0.96, "Si": 0.0, "Hf": 0.02, "P": 0.01, "Nd": 0.01}, "lowest_empty_state_shares": {"O": 0.4, "Si": 0.0, "Hf": 0.6, "P": 0.0, "Nd": 0.0}, "threshold_shift_V": -0.79, "largest_force_left_eV_per_angstrom": 0.516, "dopants": {"Nd": {"effective_coordination_number": 5.02, "oxygen_bond_angstrom": 2.359, "share_of_its_oxygens_on_Si": 0.0, "share_of_its_oxygens_on_Hf": 0.27}, "P": {"effective_coordination_number": 3.93, "oxygen_bond_angstrom": 1.541, "share_of_its_oxygens_on_Si": 0.17, "share_of_its_oxygens_on_Hf": 0.5}}, "Si_O_Si_bridges": 46, "oxygens_on_one_Si": 4, "O_O_bonds": 0}, "structure_from_the_learned_potentials": {"cell_angstrom": [10.5, 10.5, 30.0], "elements": "O O Si O O O O Si O O O Si O O O Si O Si Si O O O O O O O Si O Si Si O O O Si O O Si O Si O Si O O O O Si O O Si O Si O O O O Si O O Si O O Si Si O O Si Si O Si Si O O O Hf O Hf O Hf Hf Hf Hf Hf O O O O O Hf O O O O O O O Hf O Hf O Hf O Hf O O Hf O Hf O Hf O O O Hf O O O O Hf O O O O O Hf O Hf Hf O O O Hf O Hf O O O O Hf O Hf O O O O O O O P O O O O O O O O O O O P O P P O P O P Nd O Nd", "tags": "01110110011110011111010011011001010100000110011000001100011110110000110111122212122222121112121122212221112212111122212212121121121111112222212111111111111111111111111111", "positions_angstrom": [[8.967, 6.445, 8.188], [10.08, 10.424, 12.664], [2.25, 2.812, 11.475], [5.123, 6.438, 9.956], [9.405, 0.626, 8.074], [8.521, 6.149, 12.465], [9.246, 4.905, 10.289], [9.169, 3.607, 6.319], [5.308, 5.463, 5.36], [5.782, 2.874, 13.229], [8.091, 8.838, 12.6], [7.693, 7.44, 11.921], [3.684, 7.682, 11.686], [7.286, 8.563, 7.951], [1.901, 3.538, 7.601], [0.898, 0.199, 11.804], [8.492, 0.005, 10.546], [2.017, 4.346, 8.958], [9.677, 10.317, 9.44], [2.926, 9.376, 9.681], [4.008, 9.13, 7.44], [3.584, 4.722, 9.134], [6.119, 5.39, 7.793], [0.86, 5.498, 8.861], [4.558, 10.285, 11.422], [1.227, 8.394, 14.873], [3.455, 10.267, 8.436], [7.864, 3.568, 11.967], [3.334, 9.198, 11.247], [6.698, 5.622, 6.241], [3.082, 10.198, 5.279], [0.536, 0.235, 10.205], [2.336, 0.606, 7.612], [8.549, 10.324, 12.176], [7.866, 4.524, 5.894], [1.433, 1.656, 12.198], [9.377, 0.523, 6.447], [7.292, 7.122, 5.885], [1.704, 3.716, 5.998], [3.676, 7.601, 5.145], [1.979, 0.696, 6.017], [2.042, 9.616, 12.107], [6.15, 7.222, 12.274], [3.804, 6.419, 7.325], [4.608, 0.813, 8.959], [4.928, 4.14, 13.692], [6.22, 1.824, 10.832], [8.884, 2.026, 5.995], [8.414, 7.812, 8.862], [9.402, 3.874, 7.904], [4.685, 5.792, 8.516], [0.396, 0.261, 5.87], [1.553, 3.349, 10.134], [2.219, 4.055, 12.522], [2.661, 4.949, 5.435], [9.754, 5.168, 8.809], [0.123, 4.007, 5.637], [0.953, 4.052, 14.796], [6.912, 2.305, 12.221], [4.665, 5.202, 12.482], [7.825, 7.514, 10.318], [7.172, 8.71, 6.318], [8.964, 4.722, 11.843], [3.723, 2.288, 11.093], [8.358, 9.813, 5.949], [4.127, 9.036, 5.824], [3.829, 6.07, 5.742], [2.122, 2.226, 5.441], [4.863, 6.58, 11.573], [4.779, 1.168, 10.561], [5.762, 9.239, 5.652], [9.723, 8.753, 9.017], [7.679, 4.072, 17.557], [0.433, 8.692, 19.281], [5.126, 1.962, 19.644], [3.9, 9.462, 23.32], [0.398, 5.581, 24.8], [2.147, 1.626, 24.424], [3.848, 3.496, 19.185], [7.395, 4.218, 23.33], [7.098, 2.922, 19.224], [2.148, 6.878, 24.428], [9.138, 5.629, 22.849], [7.4, 8.026, 24.855], [9.135, 0.378, 22.837], [0.397, 8.024, 24.851], [3.887, 10.254, 21.293], [0.397, 4.215, 23.326], [7.532, 9.692, 21.156], [0.524, 7.083, 20.948], [0.559, 2.731, 17.596], [5.65, 8.348, 23.04], [2.488, 2.124, 19.756], [2.146, 5.628, 22.845], [0.35, 4.545, 21.148], [2.026, 5.792, 20.717], [7.395, 2.773, 24.853], [7.397, 9.464, 23.321], [9.144, 3.102, 23.037], [9.126, 0.668, 20.707], [9.146, 8.348, 23.036], [0.396, 9.463, 23.322], [7.392, 0.331, 24.795], [9.044, 10.009, 18.959], [7.514, 8.526, 18.975], [9.298, 7.604, 19.366], [9.143, 1.628, 24.423], [5.646, 3.102, 23.039], [2.017, 0.431, 20.709], [5.649, 5.63, 22.847], [5.639, 4.497, 19.184], [7.189, 9.494, 17.126], [10.153, 1.052, 17.461], [9.137, 2.192, 19.197], [3.899, 0.328, 24.793], [2.149, 3.099, 23.034], [0.398, 2.772, 24.846], [9.168, 6.123, 20.763], [5.644, 0.379, 22.835], [3.898, 8.023, 24.851], [7.407, 4.494, 21.121], [2.148, 8.349, 23.036], [9.304, 5.035, 19.055], [5.649, 6.877, 24.433], [3.868, 4.522, 21.134], [5.777, 0.34, 20.768], [5.645, 1.624, 24.423], [5.723, 9.482, 19.325], [2.067, 4.524, 19.155], [0.389, 0.331, 24.793], [5.782, 5.704, 20.758], [1.138, 6.111, 13.467], [0.534, 3.129, 19.555], [0.659, 8.611, 17.223], [0.348, 9.692, 21.156], [7.361, 1.715, 20.876], [7.394, 5.582, 24.811], [9.146, 6.879, 24.432], [3.894, 2.771, 24.853], [3.898, 4.215, 23.327], [2.144, 0.376, 22.841], [0.359, 1.766, 21.085], [3.897, 5.581, 24.802], [7.21, 7.059, 20.609], [3.926, 7.001, 20.222], [5.967, 0.607, 15.753], [2.728, 9.827, 16.293], [8.424, 5.4, 17.722], [7.458, 6.579, 17.976], [10.269, 4.14, 12.59], [5.44, 4.752, 15.194], [7.672, 1.015, 12.827], [1.948, 6.999, 18.829], [0.894, 0.252, 18.877], [4.159, 7.935, 17.824], [3.638, 3.518, 14.578], [6.805, 1.323, 17.949], [3.235, 5.388, 16.344], [9.41, 5.726, 16.634], [3.286, 7.792, 19.014], [4.24, 3.239, 17.089], [4.092, 4.237, 15.925], [7.175, 0.491, 16.66], [2.665, 9.154, 19.457], [1.293, 9.395, 15.989], [0.487, 0.188, 15.841], [1.03, 4.614, 13.408], [4.488, 10.38, 17.464], [8.516, 0.993, 16.186], [1.048, 6.242, 15.899]]}, "structure_after_r2SCAN": {"cell_angstrom": [10.5, 10.5, 30.0], "elements": "O O Si O O O O Si O O O Si O O O Si O Si Si O O O O O O O Si O Si Si O O O Si O O Si O Si O Si O O O O Si O O Si O Si O O O O Si O O Si O O Si Si O O Si Si O Si Si O O O Hf O Hf O Hf Hf Hf Hf Hf O O O O O Hf O O O O O O O Hf O Hf O Hf O Hf O O Hf O Hf O Hf O O O Hf O O O O Hf O O O O O Hf O Hf Hf O O O Hf O Hf O O O O Hf O Hf O O O O O O O P O O O O O O O O O O O P O P P O P O P Nd O Nd", "tags": "01110110011110011111010011011001010100000110011000001100011110110000110111122212122222121112121122212221112212111122212212121121121111112222212111111111111111111111111111", "positions_angstrom": [[8.967, 6.445, 8.188], [10.004, 10.594, 12.697], [2.26, 2.903, 11.511], [5.078, 6.63, 9.845], [9.405, 0.626, 8.074], [8.299, 6.053, 12.447], [9.262, 4.909, 10.302], [9.169, 3.607, 6.319], [5.308, 5.463, 5.36], [5.825, 3.076, 13.148], [8.217, 8.79, 12.599], [7.661, 7.448, 11.905], [3.618, 7.784, 11.674], [7.286, 8.563, 7.951], [1.901, 3.538, 7.601], [0.829, 0.327, 11.825], [8.43, -0.0, 10.556], [2.019, 4.353, 8.962], [9.635, 10.343, 9.458], [2.857, 9.417, 9.664], [4.008, 9.13, 7.44], [3.592, 4.734, 9.152], [6.119, 5.39, 7.793], [0.86, 5.498, 8.861], [4.45, 10.367, 11.435], [2.176, 9.674, 14.757], [3.455, 10.267, 8.436], [8.078, 3.384, 11.97], [3.233, 9.287, 11.235], [6.698, 5.622, 6.241], [3.082, 10.198, 5.279], [0.451, 0.36, 10.234], [2.336, 0.606, 7.612], [8.499, 10.326, 12.186], [7.866, 4.524, 5.894], [1.449, 1.742, 12.236], [9.377, 0.523, 6.447], [7.292, 7.122, 5.885], [1.704, 3.716, 5.998], [3.676, 7.601, 5.145], [1.979, 0.696, 6.017], [1.903, 9.651, 12.054], [6.086, 7.465, 12.175], [3.804, 6.419, 7.325], [4.608, 0.813, 8.959], [5.173, 4.484, 13.525], [6.192, 1.859, 10.841], [8.884, 2.026, 5.995], [8.414, 7.812, 8.862], [9.402, 3.874, 7.904], [4.685, 5.792, 8.516], [0.396, 0.261, 5.87], [1.536, 3.4, 10.166], [2.287, 4.157, 12.549], [2.661, 4.949, 5.435], [9.754, 5.168, 8.809], [0.123, 4.007, 5.637], [1.228, 4.926, 14.747], [6.918, 2.306, 12.226], [4.721, 5.316, 12.205], [7.835, 7.488, 10.31], [7.172, 8.71, 6.318], [8.982, 4.703, 11.857], [3.708, 2.362, 11.063], [8.358, 9.813, 5.949], [4.127, 9.036, 5.824], [3.829, 6.07, 5.742], [2.122, 2.226, 5.441], [4.845, 6.763, 11.451], [4.744, 1.222, 10.555], [5.762, 9.239, 5.652], [9.709, 8.774, 9.051], [8.92, 5.789, 17.434], [1.746, 10.24, 19.174], [6.417, 3.694, 19.583], [5.172, 11.176, 23.171], [1.67, 7.295, 24.651], [3.419, 3.34, 24.275], [5.093, 5.149, 19.084], [8.667, 5.932, 23.181], [8.366, 4.604, 19.088], [3.42, 8.592, 24.279], [10.41, 7.342, 22.7], [8.672, 9.74, 24.706], [10.408, 2.092, 22.688], [1.67, 9.738, 24.702], [5.155, 11.909, 21.154], [1.669, 5.929, 23.177], [8.793, 11.369, 20.977], [1.767, 8.717, 20.828], [1.927, 4.241, 17.458], [6.922, 10.062, 22.89], [3.744, 3.776, 19.623], [3.418, 7.341, 22.696], [1.603, 6.199, 21.0], [3.278, 7.436, 20.595], [8.667, 4.487, 24.704], [8.669, 11.178, 23.172], [10.416, 4.816, 22.888], [10.387, 2.343, 20.531], [10.419, 10.062, 22.887], [1.668, 11.177, 23.173], [8.664, 2.045, 24.646], [10.271, 11.723, 18.76], [8.769, 10.244, 18.864], [10.525, 9.348, 19.346], [10.415, 3.341, 24.274], [6.918, 4.815, 22.89], [3.3, 2.079, 20.526], [6.921, 7.344, 22.698], [6.876, 6.184, 19.016], [8.329, 11.168, 16.967], [11.469, 2.588, 17.275], [10.412, 3.876, 19.023], [5.171, 2.042, 24.644], [3.421, 4.812, 22.885], [1.67, 4.485, 24.697], [10.4, 7.781, 20.618], [6.917, 2.092, 22.686], [5.17, 9.737, 24.702], [8.704, 6.192, 20.953], [3.42, 10.062, 22.887], [10.612, 6.786, 18.843], [6.921, 8.591, 24.284], [5.127, 6.202, 20.996], [7.02, 2.032, 20.6], [6.917, 3.338, 24.274], [6.964, 11.193, 19.147], [3.324, 6.194, 19.022], [1.661, 2.045, 24.644], [7.027, 7.373, 20.607], [1.29, 6.476, 12.826], [1.809, 4.771, 19.378], [1.841, 10.023, 17.159], [1.658, 11.335, 21.003], [8.648, 3.39, 20.728], [8.666, 7.295, 24.662], [10.418, 8.592, 24.283], [5.166, 4.484, 24.704], [5.17, 5.929, 23.178], [3.416, 2.09, 22.692], [1.63, 3.399, 20.886], [5.169, 7.294, 24.653], [8.427, 8.734, 20.424], [5.273, 8.751, 20.273], [7.194, 2.31, 15.605], [3.962, 10.906, 16.014], [9.69, 7.101, 17.551], [8.791, 8.324, 17.795], [10.34, 4.374, 12.663], [5.947, 5.492, 14.634], [7.506, 0.927, 12.839], [3.334, 8.711, 18.874], [2.196, 1.776, 18.706], [5.624, 9.288, 17.806], [4.03, 4.248, 14.724], [8.042, 3.034, 17.802], [3.886, 6.61, 15.71], [10.608, 7.363, 16.378], [4.707, 9.441, 18.982], [5.126, 4.808, 17.001], [4.711, 5.358, 15.659], [8.387, 2.19, 16.537], [4.191, 10.895, 19.125], [2.458, 10.662, 15.879], [1.78, 1.541, 15.737], [1.156, 5.018, 13.256], [5.795, 11.565, 17.1], [9.758, 2.592, 16.055], [1.813, 7.395, 14.995]]}, "notes_on_the_results": {"known_limit": "Where our DFT code holds a lanthanide's 4f shell in the core, it uses pslibrary's PAW files with an added f projector. That projector was set by agreement with VASP, so a repeat in VASP isn't wholly independent. "}, "run_times": ["melt and quench of 2 cells with the learned potential PET-MAD, 64 runs (170 atoms): 2,519 to 5,143 s each on 4 vCPUs (AMD EPYC, Intel Xeon).", "r²SCAN relaxation in our DFT code, 127 runs (170 atoms): 147 to 1,183 s each on 16 vCPUs (AMD EPYC, Intel Xeon).", "HSE06 single point in our DFT code, 4 runs (170 atoms): 701 to 963 s each on 16 vCPUs (Intel Xeon).", "r²SCAN relaxation in our DFT code (170 atoms): 905 s on 16 vCPUs (Intel Xeon)."]}